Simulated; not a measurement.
{"formula": "Zr2GeSi", "space_group": "P2_1/m", "property": "Bader charges", "method": {"name": "r²SCAN, with Bader's analysis of the density", "program": "our DFT code", "known_error": "In our tests on over 100 crystals, our DFT code's and VASP's mean charges of an element differed by 0.01 e in the median, and by about 0.3 e at most, in perchlorates, where our DFT code's match a calculation with all the electrons."}, "notes": ["A Bader charge is not an oxidation state: in a salt it's usually smaller, and in an alloy it also counts how the atoms share the space.", "Our own script averages the atoms' charges, and gives any maximum of the density on a bond between two like atoms of a non-metal or metalloid to those atoms.", "Electrons between the atoms, as in an electride, count as an atom's unless the density has a maximum there."], "structure": {"cell": {"a": 5.359, "b": 3.845, "c": 7.075, "beta": 90.24}, "sites": [["Zr", "2e", 0.1247, 0.25, 0.1688], ["Zr", "2e", 0.369, 0.25, 0.6842], ["Ge", "2e", 0.8464, 0.25, 0.5484], ["Si", "2e", 0.6353, 0.25, 0.042]], "relaxed_in": "r²SCAN", "starting_structure": "a calculated one from the Open Quantum Materials Database"}, "values": {"mean_charges_e": {"Zr": 1.35, "Ge": -1.3, "Si": -1.39}, "mean_basin_volumes_Å3": {"Zr": 15.3, "Ge": 21.7, "Si": 20.6}}, "ground_state": {"method": "r²SCAN", "program": "our DFT code", "energy_above_hull_meV_per_atom": 0, "magnetic_order": "none"}, "run_times": {"this_property": ["Our DFT code, r²SCAN single point with Bader charges (8 atoms, 630 k-points): 12 s on 16 vCPUs (AMD EPYC)."]}}